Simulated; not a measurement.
{"formula": "Zn2TiO4", "space_group": "P4_322", "property": "point defect", "of": {"defect": "Pr on Zn's site", "site": ["Zn", "4c", 0.2534, 0.2534, 0.625]}, "method": {"name": "r²SCAN supercell at one k-point, searched from several starting structures in PBEsol, corrected for its size, and set against HSE06's band edges, with the 4f electrons of Pr held in the core, as many as Pr³⁺ has", "program": "VASP 6.6.1, with our DFT code for the band edges and the permittivity, and pydefect 0.10.1 for the correction", "known_error": "This sort of defect wasn't checked systematically, but donors' levels deeper than 0.1 eV were 0.4 eV from measured ones on average, and anion vacancies' 0.6 eV; any level at which the 4f shell of Pr gains or loses an electron is missing, and so is any charge that needs one; formation energies were 0.5 eV off for Schottky and Frenkel pairs, nearly all in halides, and a like calculation of neutral oxygen vacancies was 0.8 eV off."}, "notes": ["Charges from +1 to −1 were calculated, in a supercell of 112 atoms whose images lie 11.9 Å apart. There, at one mean-value k-point, away from Γ, VASP relaxed eleven defect structures with PBEsol, and then, with r²SCAN, the best at each charge that the defect held. A relaxation stops, often at its first step in the second functional, once it is predicted to gain under 4 meV more in the first or 8 meV in the second, and that gain is counted. One that runs out of steps may have up to 50 meV left. The size correction (after Kumagai and Oba) uses a static permittivity of 20 to 27 by axis. Of two sites it is on the one that is lowest at a charge of +1, by 0.52 eV in PBEsol. Its other charges were started only there, and on another site its levels may differ.", "Only the nearest neighbours are listed, so longer bonds may be left out. In such a compound of Ti, HSE06's gap may be too wide as well as too narrow, and the levels' depths err with it. The edges' error also passes into the formation energies of charged states, and of those with a shallow or localised carrier.", "The remaining notes are on the crystal's structure and ground state.", "The gap in r²SCAN is typically 20 to 30% too narrow, by our tests."], "caution": "Some of these results are doubtful; see the notes after them.", "structure": {"cell": {"a": 5.999, "c": 8.38}, "sites": [["Zn", "4a", 0, 0.2432, 0], ["Zn", "4c", 0.2534, 0.2534, 0.625], ["Ti", "4b", 0.5, 0.2376, 0], ["O", "8d", 0.0244, 0.2646, 0.2503], ["O", "8d", 0.265, 0.4844, 0.0168]], "relaxed_in": "r²SCAN", "starting_structure": "a measured one from the Crystallography Open Database"}, "values": {"host_band_gap_eV": 4.16, "stable_charges": [1, 0], "further_charges_may_be_stable": true, "transition_levels": [{"charges": "+1/0", "above_valence_band_eV": 3.67, "below_conduction_band_eV": 0.49, "kind": "electron localised at the defect"}], "formation_energy_with_fermi_level_at_valence_band_top_eV": {"+1": -1.42, "0": 2.25}, "formation_energy_with_fermi_level_in_mid_gap_eV": 0.67, "growth_for_these_energies": {"favours_the_defect": "most", "chemical_potentials_from_elements_at_0_K_eV": {"Pr": -4.7, "Zn": 0.0}, "in_equilibrium_with": ["the phases into which the crystal would decompose, in its place", "elemental Zn", "solid ZnO from the Materials Project", "solid Zn₂Ti₃O₈ from the Materials Project", "solid Pr₂Ti₄O₁₁ (structure by analogy)"]}, "unpaired_electrons_outside_4f_shells": {"+1": 0, "0": 1}, "capture_of_a_carrier": {"charge_before": 0, "captures": "hole", "zero_phonon_line_eV": 3.67, "relaxation_energy_eV": 0.77, "mean_phonon_energy_meV": 68, "huang_rhys_factor": 11.2, "classical_barrier_to_nonradiative_capture_eV": 2.73, "emission_peak_if_radiative_eV": 2.9, "emission_width_at_300_K_eV": 0.58}}, "ground_state": {"method": "r²SCAN", "program": "our DFT code", "energy_above_hull_meV_per_atom": 13, "magnetic_order": "none"}, "notes_on_the_results": {"notes": ["Aligned by the mean electrostatic potential, HSE06's valence-band top lies 0.85 eV below r²SCAN's, and its conduction-band bottom 0.54 eV above r²SCAN's, whose gap is 2.76 eV with the supercell's settings. Unless it is said below, a deep level stays put while those edges move, so its depth changes by that edge's shift.", "At the level (+1/0) the electron is localised on a single Ti (one with 6 O neighbours). Its energy is taken from the orbital that it fills, in the distorted cell with that orbital empty, since r²SCAN would spread it out, and moves with the conduction-band bottom from r²SCAN to HSE06. It isn't known whether the defect can turn negative, since no starting structure put a second electron into the first one's distortion.", "At a charge of +1, it has 4 O at 2.21 Å, where Zn had 4 O at 1.97 Å. At a charge of 0 the defect has the localised electron. 63% of its orbital is on one Ti, with 19% on another Ti nearby. The first Ti's 6 bonds to O, of 1.90 to 2.07 Å, change by between −0.02 and +0.10 Å.", "The competing phases have Pr only as trivalent, so a real phase with another valence could raise the defect's least cost. These energies put the crystal 13 meV per atom above its competing phases of other formulas, which is within the functional's error, so it is taken as level with them, which narrows the chemical potentials' range or fixes them.", "At a charge of 0 the defect can capture a hole from the valence-band top, which frees 3.67 eV. The atoms then move, by 1.7 amu^½ Å in mass-weighted distance, and give 0.77 eV to phonons, so the emission peaks at 2.90 eV. Of that relaxation, 0.28 eV is the correction for the cell's size, mostly for the ions' polarisation beyond it. The motion and its forces are only those within the cell. By the forces that set off that motion, the phonons' mean energy is 68 meV, and so the Huang–Rhys factor is 11. That makes the band 0.54 eV wide at half its height in the cold, and 0.58 eV at 300 K. The two states' parabolas cross 2.7 eV up, which is the classical barrier to capture without light. Any error in HSE06's gap passes into these energies. Stiff modes rule the phonons' mean energy, so the Huang–Rhys factor is a lower bound. This isn't the light of a transition within Pr's own d or f shells, which wasn't calculated. The hole is taken from its band's edge, though by this method it first traps itself in this crystal, by 0.47 eV, which would lower the zero-phonon line by as much. In our tests in GaN, this method's emission peaks were 0.15 to 0.9 eV too low.", "The 4f electrons of Pr are held in the core, so any band edge, level or trapping that they would bring is left out. At a charge of −1 the extra electrons spread widely from each of the search's usual starting structures that settled in PBEsol, whose conduction band lies too low. So four distorted starting structures were relaxed again at a k-point where that band lies 0.16 eV higher. None gave a settled structure with those electrons localised in the gap. A DX centre isn't ruled out.", "By this method an electron also traps itself in the perfect crystal, by 0.32 eV, so no more than the rest of its depth binds it to the defect.", "O₂ is taken as no richer than at 1000 K and 1 bar, and all else is at 0 K. With the Fermi level less than 1.42 eV above the valence-band top its energy is below zero, so it would form until it had pushed the Fermi level back. The supercell's shape and volume were held, and the strain around this Pr reaches its images, so the formation energies may be too high or too low."]}, "run_times": {"this_property": ["Our DFT code, r²SCAN single point (28 atoms, 36 k-points): 11 s on 4 vCPUs (AMD EPYC 9R45).", "Our DFT code, HSE06 single point with band energies (28 atoms, 32 k-points, bands at 3 k-points): 2.1 min on 16 vCPUs (AMD EPYC).", "Our DFT code, r²SCAN single point with band energies (28 atoms, 64 k-points, bands at 4 k-points): 30 s on 4 vCPUs (AMD EPYC).", "Our DFT code, r²SCAN DFPT Γ-point phonons, permittivity and Born charges with their ground state (28 atoms, 64 k-points, further k-points of its own for the field's response): 11 min on 4 vCPUs (Intel Xeon Platinum 8259CL).", "pydefect, finite-size charge corrections, 17 runs: 1 to 4 s each on 4 vCPUs, summing to 45 s.", "Its runs, timed or not, include those on the perfect crystal, and any on an element, but not those behind its hull of competing phases."]}}